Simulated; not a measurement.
{"formula": "LaNi2Si", "space_group": "P6_3/mmc", "property": "plasma frequency and Fermi velocity", "method": {"name": "r²SCAN", "program": "The DFT code and BoltzTraP2 26.3.1", "known_error": "In our tests on 28 metals, its plasma frequencies missed the measured ones by 13% in the median and were mostly too high, most of all in the magnets Fe and FeSn, at 1.7 and 2.6 times the measured."}, "notes": ["BoltzTraP2 interpolated the bands from 280 irreducible k-points. The sums over the Fermi surface are at 300 K, without spin–orbit coupling. The plasma frequency is Drude's, unscreened. All electrons are taken to have one mean free path λ, which isn't calculated. Correlations that make electrons heavier are left out."], "structure": {"cell": {"a": 4.014, "c": 10.015}, "sites": [["La", "2c", "1/3", "2/3", 0.25], ["Ni", "4f", "1/3", "2/3", 0.543], ["Si", "2a", 0, 0, 0]], "relaxed_in": "r²SCAN", "starting_structure": "a calculated one from the Open Quantum Materials Database"}, "values": {"plasma_frequency_eV": 4.52, "rms_fermi_velocity_1e5_m_per_s": 4.88, "resistivity_times_mean_free_path_1e-16_ohm_m2": 12.8, "lowest_plasma_frequency_eV": 2.66, "highest_plasma_frequency_eV": 5.21, "resistivity_times_mean_free_path_along_best_axis_1e-16_ohm_m2": 9.69, "resistivity_times_mean_free_path_along_worst_axis_1e-16_ohm_m2": 35.4}, "ground_state": {"method": "r²SCAN", "program": "dft", "energy_above_hull_meV_per_atom": 12, "magnetic_order": "none"}, "notes_on_the_results": {"notes": ["The plasma frequency is 5.21 eV in the ab plane and 2.66 along c, with a root mean square of 4.52. On their own k-mesh, these sums have 0.57 states per eV and atom at the Fermi level.", "The resistivity times λ is 9.69 × 10⁻¹⁶ Ω m² in the ab plane and 35.4 along c, with a harmonic mean of 12.8.", "The remaining notes are on the crystal's structure and ground state.", "The crystal lies 12 meV per atom above another structure of this formula, a measured one (COD 7245810) in space group R-3m."]}, "run_times": {"this_property": ["r²SCAN single point with band energies, 2 runs (8 atoms, 400 k-points): 12 s (bands at 57 k-points) and 17 s (bands at 120 k-points) on 4 vCPUs (AMD EPYC).", "r²SCAN single point with band energies, 3 runs (8 atoms, 400 k-points): from 9 s (bands at 280 k-points) to 12 s (bands at 320 k-points) on 16 vCPUs (AMD EPYC), summing to 32 s.", "BoltzTraP2, band interpolation and Boltzmann transport, 3 runs (8 atoms, 6 bands): from 9 s (57 irreducible k-points) to 9 s (280 irreducible k-points) on 4 vCPUs (AMD EPYC), summing to 27 s.", "Together these used 12 vCPU-minutes."]}}